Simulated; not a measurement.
{"formula": "CsH", "space_group": "Fm-3m", "property": "relaxed structure and ground state", "method": {"name": "optB86b-vdW", "program": "VASP 6.6.1", "in_general": "The crystal is relaxed with density functional theory in VASP, a plane-wave PAW code, using optB86b-vdW, a nonlocal van der Waals functional, with spin. DFT starts from a learned potential's guess (PET-MAD or PET-OMat) where that lies near the starting structure, and from the starting structure too where the guess goes far. A few collinear magnetic orders are tried wherever a moment survives, and the relaxation keeps the starting symmetry unless such an order lowers it. All this is at 0 K, for perfectly ordered crystals, without zero-point energy, spin–orbit coupling or a Hubbard U. VASP gives the energies, forces and stresses, and our own optimiser moves the atoms and the cell, with the stress corrected for the finite cutoff."}, "values": {"volume_Å3_per_atom": 31.06, "density_g_per_cm3": 3.58, "formation_energy_eV_per_atom": -0.279, "band_gap_eV": 2.25, "least_direct_gap_eV": 2.25, "magnetic_order": "none"}, "structure": {"cell": {"a": 6.287}, "sites": [["Cs", "4a", 0, 0, 0], ["H", "4b", 0.5, 0.5, 0.5]], "relaxed_in": "optB86b-vdW", "starting_structure": "a measured one from the Crystallography Open Database", "before_relaxation": {"space_group": "Fm-3m", "cell": {"a": 6.376}, "sites": [["Cs", "4a", 0, 0, 0], ["H", "4b", 0.5, 0.5, 0.5]]}}, "measured": ["Measured at an unlisted temperature: a = 6.376 Å (Wyckoff, Crystal Structures, volume 1, 1963; COD 9008622). The relaxed volume is 4.1% smaller."], "notes_on_the_results": {"notes": ["Relaxed CsH: space group Fm-3m, 2 atoms in the primitive cell, 31.06 Å³ per atom, 3.58 g/cm³", "Neighbours: Cs has 6 H at 3.14 Å [CsH₆ octahedron]. H has 6 Cs at 3.14 Å.", "Formation energy: −0.279 eV per atom, from bcc Cs (space group Im-3m) and H₂ molecules.", "Magnetism: no moments survive from a start with parallel spins.", "Band gap (optB86b-vdW): 2.25 eV, direct, at L."]}, "run_times": {"this_calculation": ["VASP, optB86b-vdW single point, 2 runs (2 atoms): 14 s (4×4×4 k-mesh, spin-polarised, light settings) and 22 s (7×7×7 k-mesh) on 16 vCPUs.", "The learned potential PET-OMat, finite-difference Hessian to precondition DFT's relaxation (2 atoms): 9 s on 4 vCPUs (AMD EPYC).", "VASP, optB86b-vdW relaxation (2 atoms, 4×4×4 k-mesh, 4 steps): 39 s on 16 vCPUs (AMD EPYC).", "VASP, optB86b-vdW single point with band energies (2 atoms, 5×5×5 k-mesh, bands at 67 k-points): 2.7 min on 16 vCPUs (AMD EPYC).", "Together these used 63 vCPU-minutes."]}}